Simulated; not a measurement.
{"formula": "Ag3Sn2Si3P6", "space_group": "I-43m", "property": "point defect", "of": {"defect": "interstitial H"}, "method": {"name": "r²SCAN supercell at one k-point, searched from several starting structures in PBEsol, corrected for its size, and set against HSE06's band edges", "program": "VASP 6.6.1, with our DFT code for the band edges and the permittivity, and pydefect 0.10.1 for the correction", "known_error": "Hydrogen's levels were 0.07 eV from measured ones on average in eight semiconductors; formation energies were 0.5 eV off for Schottky and Frenkel pairs, nearly all in halides, and a like calculation of neutral oxygen vacancies was 0.8 eV off."}, "notes": ["Charges from +1 to −1 were calculated, in a supercell of 56 atoms whose images lie 10.4 Å apart. There, at one mean-value k-point, away from Γ, VASP relaxed 13 defect structures with PBEsol, and then, with r²SCAN, the best at each charge that the defect held. A relaxation stops, often at its first step in the second functional, once it is predicted to gain under 4 meV more in the first or 8 meV in the second, and that gain is counted. One that runs out of steps may have up to 50 meV left. The size correction (after Kumagai and Oba) uses a static permittivity of 19.6, from our DFT code's perturbation theory with r²SCAN. That functional gives this crystal a direct gap of only 0.40 eV, so the permittivity is a rough one, from a coarse k-mesh that avoids the points of high symmetry.", "H₂ is taken as no richer than at 1000 K and 1 bar, and all else is at 0 K."], "caution": "Some of these results are doubtful; see the notes after them.", "structure": {"cell": {"a": 10.407}, "sites": [["Ag", "12e", 0.1966, 0, 0], ["Sn", "8c", 0.2053, 0.2053, 0.2053], ["Si", "12d", 0.25, 0.5, 0], ["P", "24g", 0.1257, 0.1257, 0.6266]], "relaxed_in": "r²SCAN", "starting_structure": "a measured one from the Crystallography Open Database"}, "values": {"host_band_gap_eV": 0.51, "stable_charges": [1, -1], "further_charges_may_be_stable": true, "transition_levels": [{"charges": "+1/-1", "above_valence_band_eV": 0.1, "below_conduction_band_eV": 0.41}], "formation_energy_with_fermi_level_at_valence_band_top_eV": {"+1": 1.61, "-1": 1.81}, "formation_energy_with_fermi_level_in_mid_gap_eV": 1.55, "growth_for_these_energies": {"favours_the_defect": "most", "chemical_potentials_from_elements_at_0_K_eV": {"H": -0.71}, "in_equilibrium_with": ["H₂ gas at 1000 K and 1 bar"]}}, "ground_state": {"method": "r²SCAN", "program": "our DFT code", "energy_above_hull_meV_per_atom": 0, "magnetic_order": "none"}, "notes_on_the_results": {"notes": ["Aligned by the mean electrostatic potential, HSE06's valence-band top lies 0.08 eV below r²SCAN's, and its conduction-band bottom 0.06 eV above r²SCAN's, whose gap is 0.36 eV with the supercell's settings. These values leave out spin–orbit coupling, which hardly changes the ground state's gap. Unless it is said below, a deep level stays put while those edges move, so its depth changes by that edge's shift.", "The level (+1/−1) takes more than one electron at once, but there the charge 0 lies 0.07 eV higher by a hydrogen-like estimate, so near that a negative U isn't shown.", "At a charge of +1, it has 3 Ag at 1.80 to 1.83 Å. At a charge of −1, it has 1 Si at 1.60 Å.", "The level (+1/−1) lies so near the valence-band top that the charge +1 may not be stable. Only its likeliest places were calculated, so a lower one may have been missed. Only the nearest neighbours are listed, so longer bonds may be left out.", "The remaining notes are on the crystal's structure and ground state.", "In r²SCAN, a gap as narrow as this crystal's is often half the real one, or less."]}, "run_times": {"this_property": ["Our DFT code, r²SCAN single point (28 atoms, 3×3×3 k-mesh): 10 s on 4 vCPUs (Intel Xeon 6975P-C).", "Our DFT code, HSE06 single point with band energies (28 atoms, 3×3×3 k-mesh, bands at 2 k-points): 2.4 min on 16 vCPUs (AMD EPYC).", "Our DFT code, r²SCAN single point with band energies (28 atoms, 32 k-points, bands at 4 k-points): 20 s on 4 vCPUs (AMD EPYC 9R45).", "Our DFT code, r²SCAN DFPT permittivity and Born charges with their ground state (28 atoms, 3×3×3 k-mesh): 5.4 min on 16 vCPUs (AMD EPYC).", "Our DFT code, r²SCAN DFPT Γ-point phonons with their ground state (28 atoms, 3×3×3 k-mesh): 3.0 min on one H100 GPU.", "pydefect, finite-size charge corrections, 13 runs: 2 to 3 s each on 4 vCPUs (AMD EPYC), summing to 35 s.", "Its runs, timed or not, include those on the perfect crystal, and any on an element, but not those behind its hull of competing phases."]}}